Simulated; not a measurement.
{"formula": "La(SO4)Cl", "space_group": "P2_1/c", "property": "spin–orbit splittings at the band edges", "method": {"name": "r²SCAN with spin–orbit coupling", "program": "dft", "known_error": "In our tests on 11 semiconductors with no atom heavier than tellurium, r²SCAN's split-off energies were typically 5% under the measured ones (in Carrier and Wei, arXiv:cond-mat/0403409), while its gaps are usually too narrow, and its spin splittings have had only one test against measurement (Sakano et al., arXiv:1205.3005)."}, "notes": ["The bands, and so the gap, were made self-consistent with spin–orbit coupling, with no atom moved.", "The crystal has an inversion, which with time reversal keeps every level twofold, so no band's spins are split.", "Coordinates of k are in the reciprocal axes of the conventional cell.", "The remaining notes are on the crystal's structure and ground state.", "The gap in r²SCAN is typically 20 to 30% too narrow, by our tests."], "structure": {"cell": {"a": 6.779, "b": 8.196, "c": 8.654, "beta": 114.05}, "sites": [["La", "4e", 0.1185, 0.1939, 0.2284], ["S", "4e", 0.2763, 0.5823, 0.0647], ["Cl", "4e", 0.231, 0.0348, 0.9709], ["O", "4e", 0.1312, 0.6826, 0.1156], ["O", "4e", 0.1763, 0.5854, 0.8739], ["O", "4e", 0.2841, 0.089, 0.6175], ["O", "4e", 0.4921, 0.6529, 0.1274]], "relaxed_in": "r²SCAN", "starting_structure": "a calculated one from the Materials Project"}, "values": {"r²SCAN_gap_without_the_coupling_eV": 4.86, "r²SCAN_gap_with_the_coupling_eV": 4.79, "valence_top_at": "Γ", "conduction_bottom_at": "near k = (0.5, 0.33, 0)", "valence_spin_splitting_meV": 0, "valence_spin_splitting_coefficient_α_eV_Å": 0, "conduction_spin_splitting_meV": 0, "conduction_spin_splitting_coefficient_α_eV_Å": 0}, "ground_state": {"method": "r²SCAN", "program": "dft", "energy_above_hull_meV_per_atom": 0, "magnetic_order": "none"}, "notes_on_the_results": {"notes": ["Without the coupling, neither edge is a threefold level that lies clear of the other bands, so no split-off energy is given."]}, "run_times": {"this_property": ["r²SCAN+SOC single point with band energies (28 atoms, 24 k-points, with a search for the band edges over many further k-points): 30 s on 16 vCPUs (AMD EPYC)."]}}